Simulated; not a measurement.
{"formula": "AgCdInSe3", "space_group": "Cm", "property": "point defect", "of": {"defect": "Cd on Ag's site"}, "method": {"name": "r²SCAN+rVV10 supercell at one k-point, searched from several starting structures in PBEsol, corrected for its size, and set against HSE06's band edges", "program": "VASP 6.6.1, with our DFT code for the band edges and the permittivity, and pydefect 0.10.1 for the correction", "known_error": "This sort of defect wasn't checked systematically, but donors' levels deeper than 0.1 eV were 0.4 eV from measured ones on average, and anion vacancies' 0.6 eV; formation energies were 0.5 eV off for Schottky and Frenkel pairs, nearly all in halides, and a like calculation of neutral oxygen vacancies was 0.8 eV off."}, "notes": ["The remaining notes are on the crystal's structure and ground state.", "r²SCAN+rVV10 puts Cu's and Ag's filled d levels too high, so such a compound's gap is typically 0.6 to 1.1 eV too narrow, and can close."], "caution": "Some of these results are doubtful; see the notes after them.", "structure": {"cell": {"a": 14.222, "b": 4.262, "c": 6.125, "beta": 115.62}, "sites": [["Ag", "2a", 0, 0, 0], ["Cd", "2a", 0.3344, 0, 0.3319], ["In", "2a", 0.6626, 0, 0.6458], ["Se", "2a", 0.1652, 0, 0.9042], ["Se", "2a", 0.4988, 0, 0.2459], ["Se", "2a", 0.831, 0, 0.5826]], "relaxed_in": "r²SCAN+rVV10", "starting_structure": "a calculated one, made by putting other elements into a structure from the Materials Project or the Crystallography Open Database and relaxing it with the learned potential PET-OMat"}, "values": {"host_band_gap_eV": 0.74, "stable_charges": [1, 0], "transition_levels": [{"charges": "+1/0", "above_valence_band_eV": 0.73, "below_conduction_band_eV": 0.01, "kind": "shallow donor"}], "formation_energy_with_fermi_level_at_valence_band_top_eV": {"+1": -0.44, "0": 0.29}, "formation_energy_with_fermi_level_in_mid_gap_eV": -0.07, "growth_for_these_energies": {"favours_the_defect": "most", "chemical_potentials_from_elements_at_0_K_eV": {"Cd": -1.01, "Ag": 0.0}, "in_equilibrium_with": ["the phases into which the crystal would decompose, in its place", "elemental Ag", "solid AgInSe₂ from the Materials Project", "solid CdIn₂Se₄ from the Materials Project"]}, "opposite_growth": {"chemical_potentials_from_elements_at_0_K_eV": {"Cd": -1.4, "Ag": -0.16}, "in_equilibrium_with": ["the phases into which the crystal would decompose, in its place", "solid CdSe from the Materials Project", "solid AgSe₂ (structure by analogy)", "solid Ag₂Se from the Materials Project"], "adds_to_formation_energy_eV": 0.23}}, "ground_state": {"method": "r²SCAN+rVV10", "program": "our DFT code", "energy_above_hull_meV_per_atom": 14, "magnetic_order": "none"}, "notes_on_the_results": {"notes": ["Charges from +1 to −1 were calculated, in a supercell of 48 atoms whose images lie 10.5 Å apart. There, at one mean-value k-point, away from Γ, VASP relaxed ten defect structures with PBEsol, and then, with r²SCAN+rVV10, the best at each charge that the defect held. A relaxation stops, often at its first step in the second functional, once it is predicted to gain under 4 meV more in the first or 8 meV in the second, and that gain is counted. One that runs out of steps may have up to 50 meV left. The size correction (after Kumagai and Oba) uses a static permittivity of 10.0 to 11.1 by axis, from our DFT code's perturbation theory with r²SCAN. That functional gives this crystal a direct gap of only 0.22 eV, so the permittivity is a rough one, from a coarse k-mesh that avoids the points of high symmetry.", "Aligned by the mean electrostatic potential, HSE06's valence-band top lies 0.35 eV below r²SCAN+rVV10's, and its conduction-band bottom 0.23 eV above r²SCAN+rVV10's, whose gap is 0.16 eV with the supercell's settings. Unless it is said below, a deep level stays put while those edges move, so its depth changes by that edge's shift.", "The level (+1/0) is shallow: no deeper state of its electron was found by a search that began in PBEsol, and a hydrogen-like model with a calculated band mass of 0.09 free-electron masses binds it by roughly 0.011 eV.", "At a charge of +1, it has 4 Se at 2.64 to 2.71 Å, where Ag had 4 Se at 2.61 to 2.66 Å.", "These energies put the crystal 14 meV per atom above its competing phases of other formulas, which is within the functional's error, so it is taken as level with them, which narrows the chemical potentials' range or fixes them.", "At a charge of −1 the extra electrons spread widely from each of the search's usual starting structures that settled in PBEsol, whose conduction band lies too low. So four distorted starting structures were relaxed again at a k-point where that band lies 0.16 eV higher. None gave a settled structure with those electrons localised in the gap. A DX centre isn't ruled out.", "With the Fermi level less than 0.44 eV above the valence-band top its energy is below zero, so it would form until it had pushed the Fermi level back.", "With so narrow a gap in r²SCAN the bands are far from parabolic, so the band mass is rough, and so is a shallow level's depth. Only the nearest neighbours are listed, so longer bonds may be left out."]}, "run_times": {"this_property": ["Our DFT code, r²SCAN single point, 2 runs (6 atoms): 9 s (60 k-points) and 12 s (243 k-points) on 4 vCPUs.", "Our DFT code, r²SCAN single point with band energies, 4 runs (6 atoms, 135 k-points): from 10 s (bands at 5 k-points) to 32 s (bands at 205 k-points) on 4 vCPUs, summing to 80 s.", "Our DFT code, HSE06 single point with band energies, 2 runs (6 atoms, 135 k-points): 2.5 min (bands at 1 k-point) and 3.6 min (bands at 5 k-points) on 16 vCPUs (AMD EPYC).", "Our DFT code, HSE06 single point (6 atoms, 135 k-points): 2.6 min on 16 vCPUs (AMD EPYC).", "Our DFT code, r²SCAN DFPT permittivity and Born charges with their ground state (6 atoms, 48 k-points): 3.6 min on 4 vCPUs (AMD EPYC).", "Our DFT code, r²SCAN DFPT Γ-point phonons with their ground state (6 atoms, 48 k-points): 4.3 min on 16 vCPUs (AMD EPYC).", "pydefect, finite-size charge corrections, 12 runs: 2 to 3 s each on 4 vCPUs, summing to 31 s.", "Its runs, timed or not, include those on the perfect crystal, and any on an element, but not those behind its hull of competing phases."]}}